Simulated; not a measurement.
{"material": "amorphous Hf₉₅Al₅ oxide", "nominal_atomic_percent": {"Al": 1.68, "Hf": 31.93, "O": 66.39}, "how_its_cells_were_made": "The learned potential PET-MAD-S 1.6 cooled 6 melts of about 101 atoms (starting temperature 4300 to 4500 K) at 94 to 98 K/ps, with its pressure corrected to DFT's, to 45% of their starting temperature, and then to 300 K in a few ps. VASP, in r²SCAN+rVV10 without spin, then relaxed each glass's atoms and volume at 0 K. Springs kept the hot anions from pairing. So fast a quench leaves more disorder than a real glass has, and the composition may really crystallise or unmix.", "cell": "Number 6 of 6. One cell's values scatter about the glass's.", "atoms_in_the_cell": {"Al": 2, "Hf": 32, "O": 67}, "structure": {"method": "A learned potential's quench, last relaxed in r²SCAN+rVV10 by our DFT code.", "cubic_cell_side_angstrom": 10.833, "positions_angstrom": {"Al": [[8.45, 3.74, 7.92], [9.75, 3.17, 4.08]], "Hf": [[0.47, 0.55, 9.47], [10.14, 6.04, 2.98], [5.88, 8.15, 4.74], [7.04, 4.23, 4.77], [1.06, 2.82, 6.67], [10.39, 9.23, 4.49], [2.26, 6.82, 5.77], [1.8, 10.04, 6.87], [2.76, 3.88, 9.87], [2.7, 9.47, 3.58], [10.19, 0.45, 2.11], [7.21, 6.55, 7.21], [6.02, 10.31, 7.53], [2.93, 1.88, 1.56], [7.92, 8.92, 2.24], [2.1, 4.49, 3.35], [9.2, 9.48, 7.73], [2.8, 6.83, 1.01], [8.17, 5.88, 10.59], [3.12, 9.74, 10.53], [6.25, 8.51, 10.27], [5.82, 2.86, 9.86], [4.01, 4.1, 6.7], [10.74, 5.52, 8.57], [0.17, 8.38, 0.05], [4.2, 1.49, 4.75], [5.78, 0.24, 1.94], [7.94, 0.72, 9.95], [7.63, 0.52, 4.67], [0.14, 3.25, 0.71], [3.75, 7.32, 8.74], [7.77, 3.52, 1.52]], "O": [[0.75, 6.94, 1.41], [8.58, 5.56, 1.75], [4.72, 9.23, 8.88], [9.33, 2.47, 2.45], [9.93, 6.91, 9.99], [7.65, 9.19, 4.42], [7.46, 7.57, 0.72], [1.43, 8.59, 5.04], [9.41, 0.55, 8.64], [4.43, 7.94, 0.03], [0.2, 4.3, 2.49], [6.03, 1.33, 3.6], [0.51, 3.04, 4.79], [0.91, 6.41, 7.17], [6.68, 4.47, 10.78], [0.75, 9.95, 3.05], [0.97, 1.65, 1.96], [6.08, 8.34, 6.71], [2.86, 4.91, 5.24], [7.86, 10.67, 6.62], [9.05, 4.82, 4.29], [10.64, 9.78, 6.41], [3.75, 0.33, 2.99], [10.2, 3.7, 7.57], [7.93, 0.11, 2.53], [3.29, 5.86, 2.6], [9.43, 7.91, 3.28], [3.4, 5.76, 10.11], [6.54, 4.05, 2.91], [9.61, 9.47, 1.13], [9.83, 1.26, 0.17], [7.24, 4.48, 6.85], [1.21, 10.29, 0.27], [6.59, 6.32, 5.09], [5.49, 0.17, 5.75], [8.28, 2.48, 4.98], [1.5, 2.16, 10.21], [0.85, 1.06, 7.44], [5.84, 9.14, 2.7], [2.86, 8.75, 1.72], [10.71, 9.33, 9.07], [2.73, 8.3, 7.28], [3.03, 2.37, 6.2], [0.94, 6.15, 4.21], [6.9, 10.13, 0.46], [7.77, 2.61, 9.03], [2.1, 4.06, 7.89], [8.62, 5.39, 8.58], [4.1, 6.12, 7.17], [6.82, 1.86, 0.68], [0.83, 4.69, 10.1], [6.01, 0.92, 8.98], [2.38, 10.56, 8.81], [2.8, 10.78, 5.33], [7.5, 9.57, 8.95], [2.06, 7.94, 10.0], [2.21, 3.83, 1.19], [3.29, 2.78, 3.34], [3.88, 8.06, 4.57], [6.48, 6.85, 9.09], [8.8, 7.62, 7.02], [4.17, 0.33, 0.59], [5.32, 3.24, 5.43], [4.17, 2.79, 0.16], [4.55, 3.66, 8.6], [9.25, 4.02, 0.03], [9.68, 0.25, 4.19]]}}, "density": {"method": "The volume that VASP's r²SCAN+rVV10 gave after the learned potential's quench.", "known_error": "It was 4% from the measured density (root mean square) in 45 oxide glasses and dense films.", "g_per_cm3": 8.93}, "thermal_conductivity": {"method": "Calculated by the harmonic theory of Allen and Feldman, in r²SCAN+rVV10 without spin, by our plane-wave PAW DFT code. That relaxed the cell's atoms again at its volume, to 0.003 eV/Å, and found its force constants by perturbation theory, at 500 eV and Γ. They were interpolated to 4×4×4 wavevectors, with the long-ranged forces of the Born charges. A mode's diffusivity sums its couplings to the others by the heat flux, and we gave that sum's delta function a Gaussian's standard deviation of 1.1 meV, which is four spacings of the lower half of the modes. The modes have Bose–Einstein statistics, and the structure is frozen at every temperature. Anharmonicity, the long free paths of sound waves, any electrons' heat and a film's interfaces are left out.", "known_error": "It usually reads low, and it failed its check on films. For about 55 bulk oxide glasses at room temperature, it gave a median 0.8 of the measured value, and 0.65 to 1.1 for eight in ten. About a quarter of those were measured as diffusivities, which we multiplied by our own heat capacities. For 19 oxide and nitride films the median was 0.8 too, but that range was 0.5 to 1.6, and it predicted the changes between one laboratory's films no better than assuming none. In–Zn and In–Ga–Zn oxides read 0.45 to 0.75, and no oxide of Hf or Zr could be checked. Other temperatures are nearly unchecked, and the cold values can be much lower still, as Si₃N₄'s was at 100 K.", "cautions": ["Some of these results are doubtful; see the notes after them."], "at_300_k_w_per_m_k": 0.806, "along_x_y_and_z_at_300_k_w_per_m_k": [0.763, 0.798, 0.856], "by_temperature_w_per_m_k": {"100 K": 0.386, "150 K": 0.534, "200 K": 0.652, "250 K": 0.741, "300 K": 0.806, "400 K": 0.889, "500 K": 0.937, "600 K": 0.965}, "notes_on_the_results": {"cautions": ["In this cell, the Bragg reflections are near or over our limit for a glass, so there may be some crystalline order."]}}, "dielectric_response": {"method": "Perturbation theory in r²SCAN+rVV10 by our DFT code, on a shifted 2×2×2 mesh, with the ions' part from the harmonic modes at Γ. One soft mode can dominate that part in a cell.", "known_error": "These weren't themselves checked against measurements. In 356 oxide cells both constants were a median 2% above those of a method in VASP, whose static constant erred by about 25% against measured oxides. That one was 1.6 to 1.8 times too high for five of nine films with much La or Zr, and only 0.4 to 0.6 of the four highest measured constants, those of Nb₂O₅, SrTa₂O₆, LaLuO₃ and a bismuth borate.", "electronic_dielectric_constant": 4.19, "static_dielectric_constant": 18.9, "mean_born_charges_e": {"Al": 2.97, "Hf": 4.94, "O": -2.45}}, "run_times": ["r²SCAN+rVV10 relaxation, perturbation theory with a field and Allen–Feldman sums in our DFT code (101 atoms): 885 s on 16 vCPUs (AMD EPYC)."]}